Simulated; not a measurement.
{"formula": "WCr3B4", "space_group": "Imm2", "property": "relaxed structure and formation energy", "method": {"name": "r²SCAN", "program": "dft", "known_error": "On magnetic metals in our tests, it missed measured formation enthalpies by 0.08 eV per atom and volumes by 2% on average. Its competing phases and elements may have used any of our builds. Put on one zero, their energies agreed within 0.13 meV per atom in nine of ten, but about one magnetic run in fifty ended in another state."}, "notes": ["A learned potential took the relaxation's first steps, and DFT finished it. No distortion of lower symmetry was looked for, except any that an order of spins or orbitals brings, so the crystal may be unstable against one.", "The values with spin–orbit coupling rest on a further run, with no atom moved and the spins started along c. All the others leave it out.", "The hull is built from a list of measured and predicted phases of these elements, in the same method. Most of those were relaxed by a learned potential and then loosely by DFT, which in a few left the potential's cell as it was.", "In our tests the cohesive energies of 22 transition metals missed by 0.4 eV per atom on average, and a compound carries its elements' errors in proportion.", "The states at the Fermi level are averaged over about 0.1 eV.", "A label such as Cr1 counts that element's sites, in the structure's order.", "The formation energy is relative to bcc W, antiferromagnetic bcc Cr and α-rhombohedral B.", "Our list of phases has no other structure of this formula, so none was compared.", "r²SCAN puts the magnetic metals Cr, Fe and Co too low in energy beside many of their compounds, so one that has been made can seem unstable, most of all where that element is among its competing phases. In our tests, the formation energies of CoSb, Co₂P, Zr₂Co, HfCo₂, FeGe, FeSi and Cr₃Si lay about 0.1 to 0.2 eV per atom above measured ones, but those of Pt's alloys with Cr or Fe (CrPt₃, FePt, FePt₃ and Fe₃Pt) lay about as far below.", "r²SCAN can give a metal moments that are too large, or that the real one lacks, and can choose the wrong order."], "structure": {"cell": {"a": 2.977, "b": 2.995, "c": 15.99}, "sites": [["W", "2a", 0, 0, 0], ["Cr", "2a", 0, 0, 0.3942], ["Cr", "2b", 0, 0.5, 0.2538], ["Cr", "2b", 0, 0.5, 0.6485], ["B", "2a", 0, 0, 0.5487], ["B", "2a", 0, 0, 0.8531], ["B", "2b", 0, 0.5, 0.1129], ["B", "2b", 0, 0.5, 0.7905]], "relaxed_in": "r²SCAN", "before_relaxation": {"source": "a calculated one from the Open Quantum Materials Database", "space_group": "Imm2", "cell": {"a": 2.97, "b": 2.991, "c": 16.077}, "sites": [["W", "2a", 0, 0, 0], ["Cr", "2a", 0, 0, 0.3927], ["Cr", "2b", 0, 0.5, 0.2527], ["Cr", "2b", 0, 0.5, 0.6495], ["B", "2a", 0, 0, 0.5498], ["B", "2a", 0, 0, 0.8523], ["B", "2b", 0, 0.5, 0.1132], ["B", "2b", 0, 0.5, 0.7901]]}}, "values": {"formation_energy_eV_per_atom": -0.407, "energy_above_hull_meV_per_atom": 7, "cohesive_energy_eV_per_atom": 5.81, "band_gap_eV": 0.0, "states_at_fermi_level_per_eV_per_atom": 0.33, "unenhanced_sommerfeld_coefficient_mJ_per_K2_per_mol_of_atoms": 0.79, "density_g_per_cm3": 8.92, "volume_Å3_per_atom": 8.91, "magnetic_order": "antiferromagnetic", "kind_of_order_is_decided_in_this_method": true, "net_moment_μB_per_formula_unit": 0.0, "formation_energy_with_spin_orbit_eV_per_atom": -0.401, "band_gap_with_spin_orbit_eV": 0.0, "states_at_fermi_level_with_spin_orbit_per_eV_per_atom": 0.34, "dimensions_of_bonding": 3, "is_polar": true, "nearest_neighbours_Å": {"B–B": 1.8, "Cr–B": 2.18, "W–B": 2.25}, "neighbours": {"W": "7 B (4 at 2.25 and 3 at 2.35 Å), 6 Cr (4 at 2.71 and 2 at 2.80 Å) and 4 W (2 at 2.98 and 2 at 3.00 Å)", "Cr1": "7 B (4 at 2.21, 2 at 2.23 and 1 at 2.47 Å), 6 Cr (2 at 2.70, 2 at 2.98 and 2 at 3.00 Å) and 4 W at 2.71 Å", "Cr2": "7 B (2 at 2.18, 4 at 2.19 and 1 at 2.25 Å) and 10 Cr (6 at 2.70, 2 at 2.98 and 2 at 3.00 Å)", "Cr3": "7 B (6 at 2.19 and 1 at 2.27 Å), 8 Cr (4 at 2.70, 2 at 2.98 and 2 at 3.00 Å) and 2 W at 2.80 Å", "B1": "2 B at 1.81 Å (111° apart), 3 Cr (2 at 2.19 and 1 at 2.47 Å) and 4 W at 2.25 Å", "B2": "2 B at 1.80 Å (112° apart), 6 Cr (2 at 2.18 and 4 at 2.21 Å) and 1 W at 2.35 Å", "B3": "2 B at 1.81 Å (111° apart), 5 Cr (4 at 2.19 and 1 at 2.25 Å) and 2 W at 2.35 Å", "B4": "2 B at 1.80 Å (112° apart) and 7 Cr (4 at 2.19, 2 at 2.23 and 1 at 2.27 Å)"}, "lowest_mixture_of_other_formulas": [{"formula": "CrB", "space_group": "I4_1/amd", "share_of_atoms": 0.667, "formation_energy_eV_per_atom": -0.424, "structure_is_from": "the Materials Project"}, {"formula": "W3CrB4", "space_group": "Pmm2", "share_of_atoms": 0.333, "formation_energy_eV_per_atom": -0.395, "structure_is_by_analogy": true}], "energy_above_that_mixture_meV_per_atom": 7}, "notes_on_the_results": {"notes": ["The relaxed crystal is itself among the listed phases, one from OQMD."]}, "run_times": {"relaxation_and_ground_state": ["The learned potential PET-OMat, first guess at the structure, which DFT may not use (8 atoms): 10 s on 4 vCPUs (AMD EPYC).", "r²SCAN single point, 13 runs (8 atoms): from 10 s (144 k-points, spin-polarised) to 51 s (640 k-points, spin-polarised, light settings) on 4 vCPUs (AMD EPYC), summing to 6.0 min.", "r²SCAN single point, 17 runs (16 atoms): from 11 s (400 k-points, light settings) to 51 s (672 k-points, spin-polarised) on 16 vCPUs (AMD EPYC), summing to 8.7 min.", "r²SCAN relaxation, 5 runs: from 9 s (8 atoms, 560 k-points, 7 steps) to 61 s (16 atoms, 240 k-points, spin-polarised, 9 steps) on 16 vCPUs (AMD EPYC), summing to 2.4 min.", "r²SCAN single point, 2 runs (8 atoms, spin-polarised, light settings): 6.0 min (640 k-points) and 6.4 min (800 k-points) on 4 vCPUs (AMD EPYC).", "r²SCAN single point with band energies (16 atoms, 672 k-points, bands at 481 k-points, spin-polarised): 74 s on 16 vCPUs (AMD EPYC).", "r²SCAN single point with density of states (16 atoms, 162 k-points, 1,296-point k-mesh for the density of states, spin-polarised): 43 s on 16 vCPUs (AMD EPYC).", "r²SCAN+SOC single point with density of states (16 atoms, 162 k-points, 1,296-point k-mesh for the density of states): 87 s on 16 vCPUs (AMD EPYC).", "Together these used 5.1 vCPU-hours."]}}